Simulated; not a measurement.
{"material": "amorphous Sr₀.₆Ti₀.₄O₁.₄ on 4H-SiC", "family": "amorphous insulators on GaN and silicon carbide", "design": {"channel": "4H-SiC", "host": "Sr", "guest": "Ti", "share": 0.4, "nitrogen": 0}, "what": "one periodic stack of amorphous Sr₀.₆Ti₀.₄O₁.₄ and 4H-SiC(0001), with two interfaces", "formula": "Sr24Ti16C120H24O68Si120", "method": "Quenched from the melt with the learned potential PET-MAD, and partly relaxed in r²SCAN with the channel's inner planes held. The barriers use this stack's line-up, HSE06 edges for the channel, and dielectric-dependent PBE0 edges for the vibrating glass. The channel is two mirrored halves, whose backs are capped with hydrogen and face each other across a gap.", "check_against_measurements": {"summary": "Barriers for holes were compared with 18 photoemission values from three groups, mostly of simple oxides on GaN. A change of insulator within one group's values was 0.63 eV off, against 1.03 eV for predicting no change, but among the metal oxides alone it was hardly better than predicting no change. Barriers for electrons failed the same check (1.6 eV off, no better than no change), and oxynitrides, the interface's own dipole and the other properties are unchecked.", "properties": {"barrier for holes": {"bar": "missed, with an error in a change of 0.63 eV, where 0.5 was allowed and predicting no change gives 1.03", "least_change_taken_as_resolved": "0.65 eV"}}, "failed": {"barrier for electrons": "an error in a change of 1.63 eV, against a bar of 0.50 and 1.60 for predicting no change"}}, "known_limit": "Against 12 measured cases on GaN and SiC, ten of this method's conduction edges were within about 0.8 eV, as often high as low. MgO's was about 3 eV too low, and that of an oxide of Al and Ti 1.5 eV too high. So a change in the barrier for electrons between insulators was no better than predicting none.", "caveats": ["By our own rule, a cell is partly crystallised if its cations' strongest Bragg peak is over half a perfect crystal's. Glassy ones have 0.15 to 0.4 of it, and some lie between.", "The hybrid's gaps of these glasses can miss those of real films by about 2 eV either way. Silica's is 9.9 eV against a measured 8.9 (Afanas'ev and Stesmans, 2000), and MgO's barriers on GaN are 2.3 eV for holes and 0.1 for electrons, against a measured 1.2 and 2.8 (Supardan and colleagues, 2019)."], "quench_ps": 13.8, "partly_crystallised": false, "strongest_bragg_peak_of_the_cations": 0.292, "barriers_ev": {"electrons": 0.465, "holes": 2.234}, "r2scan_gap_at_one_k_point_ev": 1.4, "largest_force_left_ev_angstrom": 0.559, "structure_from_learned_potential": {"lattice_angstrom": [[9.228, 5.328, 0.0], [-9.228, 5.328, 0.0], [0.0, 0.0, 47.429]], "sites_fractional": [["Si", 0.0, 0.5014, 0.5782], ["Si", 0.1653, 0.8319, 0.5778], ["Si", 0.9946, 0.9983, 0.579], ["Si", 0.1654, 0.3359, 0.5799], ["Si", 0.3312, 0.6685, 0.5796], ["Si", 0.3354, 0.176, 0.5793], ["Si", 0.5024, 0.5043, 0.5785], ["Si", 0.6654, 0.8383, 0.5781], ["Si", 0.5006, 0.0049, 0.5676], ["Si", 0.6641, 0.3375, 0.579], ["Si", 0.8362, 0.6682, 0.5773], ["Si", 0.829, 0.1645, 0.5797], ["C", 0.1665, 0.6673, 0.5644], ["C", 0.3311, 0.0041, 0.5658], ["C", 0.1657, 0.1677, 0.5659], ["C", 0.3343, 0.5035, 0.5657], ["C", 0.4971, 0.8347, 0.5638], ["C", 0.4996, 0.3367, 0.5644], ["C", 0.6689, 0.6709, 0.5653], ["C", 0.8313, 0.0017, 0.5644], ["C", 0.6673, 0.1725, 0.564], ["C", 0.8325, 0.4999, 0.5647], ["C", 0.0014, 0.8349, 0.5643], ["C", 0.9974, 0.3332, 0.5657], ["Si", 0.1661, 0.6659, 0.5249], ["Si", 0.3316, 0.0008, 0.5242], ["Si", 0.1665, 0.1674, 0.5257], ["Si", 0.333, 0.5002, 0.5256], ["Si", 0.4995, 0.8323, 0.5238], ["Si", 0.4996, 0.3343, 0.5249], ["Si", 0.6674, 0.6674, 0.5251], ["Si", 0.8336, 0.0006, 0.5251], ["Si", 0.6683, 0.1689, 0.5239], ["Si", 0.8331, 0.4999, 0.5249], ["Si", 0.9998, 0.8332, 0.5248], ["Si", 0.9998, 0.333, 0.5256], ["C", 0.1667, 0.5, 0.5115], ["C", 0.3333, 0.8333, 0.5115], ["C", 0.1667, 1.0, 0.5115], ["C", 0.3333, 0.3333, 0.5115], ["C", 0.5, 0.6667, 0.5115], ["C", 0.5, 0.1667, 0.5115], ["C", 0.6667, 0.5, 0.5115], ["C", 0.8333, 0.8333, 0.5115], ["C", 0.6667, 1.0, 0.5115], ["C", 0.8333, 0.3333, 0.5115], ["C", 0.0, 0.6667, 0.5115], ["C", 0.0, 0.1667, 0.5115], ["Si", 0.1667, 0.5, 0.4716], ["Si", 0.3333, 0.8333, 0.4716], ["Si", 0.1667, 1.0, 0.4716], ["Si", 0.3333, 0.3333, 0.4716], ["Si", 0.5, 0.6667, 0.4716], ["Si", 0.5, 0.1667, 0.4716], ["Si", 0.6667, 0.5, 0.4716], ["Si", 0.8333, 0.8333, 0.4716], ["Si", 0.6667, 1.0, 0.4716], ["Si", 0.8333, 0.3333, 0.4716], ["Si", 0.0, 0.6667, 0.4716], ["Si", 0.0, 0.1667, 0.4716], ["C", 0.1667, 0.6667, 0.4583], ["C", 0.3333, 0.0, 0.4583], ["C", 0.1667, 0.1667, 0.4583], ["C", 0.3333, 0.5, 0.4583], ["C", 0.5, 0.8333, 0.4583], ["C", 0.5, 0.3333, 0.4583], ["C", 0.6667, 0.6667, 0.4583], ["C", 0.8333, 0.0, 0.4583], ["C", 0.6667, 0.1667, 0.4583], ["C", 0.8333, 0.5, 0.4583], ["C", 0.0, 0.8333, 0.4583], ["C", 0.0, 0.3333, 0.4583], ["Si", 0.1667, 0.6667, 0.4185], ["Si", 0.3333, 0.0, 0.4185], ["Si", 0.1667, 0.1667, 0.4185], ["Si", 0.3333, 0.5, 0.4185], ["Si", 0.5, 0.8333, 0.4185], ["Si", 0.5, 0.3333, 0.4185], ["Si", 0.6667, 0.6667, 0.4185], ["Si", 0.8333, 0.0, 0.4185], ["Si", 0.6667, 0.1667, 0.4185], ["Si", 0.8333, 0.5, 0.4185], ["Si", 0.0, 0.8333, 0.4185], ["Si", 0.0, 0.3333, 0.4185], ["C", 1.0, 0.5, 0.4054], ["C", 0.1667, 0.8333, 0.4054], ["C", 0.0, 0.0, 0.4054], ["C", 0.1667, 0.3333, 0.4054], ["C", 0.3333, 0.6667, 0.4054], ["C", 0.3333, 0.1667, 0.4054], ["C", 0.5, 0.5, 0.4054], ["C", 0.6667, 0.8333, 0.4054], ["C", 0.5, 1.0, 0.4054], ["C", 0.6667, 0.3333, 0.4054], ["C", 0.8333, 0.6667, 0.4054], ["C", 0.8333, 0.1667, 0.4054], ["Si", 1.0, 0.5, 0.3654], ["Si", 0.1667, 0.8333, 0.3654], ["Si", 0.0, 0.0, 0.3654], ["Si", 0.1667, 0.3333, 0.3654], ["Si", 0.3333, 0.6667, 0.3654], ["Si", 0.3333, 0.1667, 0.3654], ["Si", 0.5, 0.5, 0.3654], ["Si", 0.6667, 0.8333, 0.3654], ["Si", 0.5, 1.0, 0.3654], ["Si", 0.6667, 0.3333, 0.3654], ["Si", 0.8333, 0.6667, 0.3654], ["Si", 0.8333, 0.1667, 0.3654], ["C", 0.1667, 0.6667, 0.3521], ["C", 0.3333, 0.0, 0.3521], ["C", 0.1667, 0.1667, 0.3521], ["C", 0.3333, 0.5, 0.3521], ["C", 0.5, 0.8333, 0.3521], ["C", 0.5, 0.3333, 0.3521], ["C", 0.6667, 0.6667, 0.3521], ["C", 0.8333, 0.0, 0.3521], ["C", 0.6667, 0.1667, 0.3521], ["C", 0.8333, 0.5, 0.3521], ["C", 0.0, 0.8333, 0.3521], ["C", 0.0, 0.3333, 0.3521], ["H", 0.1667, 0.6667, 0.3296], ["H", 0.3333, 0.0, 0.3296], ["H", 0.1667, 0.1667, 0.3296], ["H", 0.3333, 0.5, 0.3296], ["H", 0.5, 0.8333, 0.3296], ["H", 0.5, 0.3333, 0.3296], ["H", 0.6667, 0.6667, 0.3296], ["H", 0.8333, 0.0, 0.3296], ["H", 0.6667, 0.1667, 0.3296], ["H", 0.8333, 0.5, 0.3296], ["H", 0.0, 0.8333, 0.3296], ["H", 0.0, 0.3333, 0.3296], ["Si", 0.9986, 0.4973, 0.9999], ["Si", 0.1706, 0.8322, 0.0004], ["Si", 0.002, 0.0019, 0.0022], ["Si", 0.1675, 0.3353, 0.0011], ["Si", 0.3346, 0.6659, 0.9982], ["Si", 0.331, 0.1646, 0.9997], ["Si", 0.4929, 0.4966, 0.9991], ["Si", 0.6717, 0.8356, 0.9972], ["Si", 0.502, 0.9964, 0.9977], ["Si", 0.6634, 0.3311, 0.9998], ["Si", 0.8329, 0.6648, 0.002], ["Si", 0.8354, 0.1729, 0.0004], ["C", 0.1667, 0.665, 0.0125], ["C", 0.3353, 0.9999, 0.0123], ["C", 0.168, 0.1675, 0.0139], ["C", 0.3332, 0.5012, 0.0137], ["C", 0.5026, 0.8319, 0.0121], ["C", 0.4978, 0.332, 0.0125], ["C", 0.6644, 0.6647, 0.012], ["C", 0.8345, 0.0027, 0.0127], ["C", 0.6649, 0.1661, 0.0129], ["C", 0.8313, 0.4971, 0.0133], ["C", 0.0018, 0.8329, 0.0137], ["C", 0.0016, 0.3351, 0.0142], ["Si", 0.167, 0.6663, 0.0527], ["Si", 0.334, 0.0, 0.0527], ["Si", 0.1672, 0.167, 0.0535], ["Si", 0.3337, 0.5009, 0.0531], ["Si", 0.5007, 0.833, 0.0521], ["Si", 0.4996, 0.333, 0.0528], ["Si", 0.6653, 0.6663, 0.0526], ["Si", 0.8328, 0.0004, 0.0529], ["Si", 0.6659, 0.1662, 0.0528], ["Si", 0.8328, 0.499, 0.0532], ["Si", 0.0006, 0.8333, 0.0535], ["Si", 0.0004, 0.3339, 0.0534], ["C", 0.1667, 0.5, 0.0662], ["C", 0.3333, 0.8333, 0.0662], ["C", 0.1667, 1.0, 0.0662], ["C", 0.3333, 0.3333, 0.0662], ["C", 0.5, 0.6667, 0.0662], ["C", 0.5, 0.1667, 0.0662], ["C", 0.6667, 0.5, 0.0662], ["C", 0.8333, 0.8333, 0.0662], ["C", 0.6667, 1.0, 0.0662], ["C", 0.8333, 0.3333, 0.0662], ["C", 0.0, 0.6667, 0.0662], ["C", 0.0, 0.1667, 0.0662], ["Si", 0.1667, 0.5, 0.1062], ["Si", 0.3333, 0.8333, 0.1062], ["Si", 0.1667, 1.0, 0.1062], ["Si", 0.3333, 0.3333, 0.1062], ["Si", 0.5, 0.6667, 0.1062], ["Si", 0.5, 0.1667, 0.1062], ["Si", 0.6667, 0.5, 0.1062], ["Si", 0.8333, 0.8333, 0.1062], ["Si", 0.6667, 1.0, 0.1062], ["Si", 0.8333, 0.3333, 0.1062], ["Si", 0.0, 0.6667, 0.1062], ["Si", 0.0, 0.1667, 0.1062], ["C", 0.1667, 0.6667, 0.1195], ["C", 0.3333, 0.0, 0.1195], ["C", 0.1667, 0.1667, 0.1195], ["C", 0.3333, 0.5, 0.1195], ["C", 0.5, 0.8333, 0.1195], ["C", 0.5, 0.3333, 0.1195], ["C", 0.6667, 0.6667, 0.1195], ["C", 0.8333, 0.0, 0.1195], ["C", 0.6667, 0.1667, 0.1195], ["C", 0.8333, 0.5, 0.1195], ["C", 0.0, 0.8333, 0.1195], ["C", 0.0, 0.3333, 0.1195], ["Si", 0.1667, 0.6667, 0.1593], ["Si", 0.3333, 0.0, 0.1593], ["Si", 0.1667, 0.1667, 0.1593], ["Si", 0.3333, 0.5, 0.1593], ["Si", 0.5, 0.8333, 0.1593], ["Si", 0.5, 0.3333, 0.1593], ["Si", 0.6667, 0.6667, 0.1593], ["Si", 0.8333, 0.0, 0.1593], ["Si", 0.6667, 0.1667, 0.1593], ["Si", 0.8333, 0.5, 0.1593], ["Si", 0.0, 0.8333, 0.1593], ["Si", 0.0, 0.3333, 0.1593], ["C", 1.0, 0.5, 0.1724], ["C", 0.1667, 0.8333, 0.1724], ["C", 0.0, 0.0, 0.1724], ["C", 0.1667, 0.3333, 0.1724], ["C", 0.3333, 0.6667, 0.1724], ["C", 0.3333, 0.1667, 0.1724], ["C", 0.5, 0.5, 0.1724], ["C", 0.6667, 0.8333, 0.1724], ["C", 0.5, 1.0, 0.1724], ["C", 0.6667, 0.3333, 0.1724], ["C", 0.8333, 0.6667, 0.1724], ["C", 0.8333, 0.1667, 0.1724], ["Si", 1.0, 0.5, 0.2123], ["Si", 0.1667, 0.8333, 0.2123], ["Si", 0.0, 0.0, 0.2123], ["Si", 0.1667, 0.3333, 0.2123], ["Si", 0.3333, 0.6667, 0.2123], ["Si", 0.3333, 0.1667, 0.2123], ["Si", 0.5, 0.5, 0.2123], ["Si", 0.6667, 0.8333, 0.2123], ["Si", 0.5, 1.0, 0.2123], ["Si", 0.6667, 0.3333, 0.2123], ["Si", 0.8333, 0.6667, 0.2123], ["Si", 0.8333, 0.1667, 0.2123], ["C", 0.1667, 0.6667, 0.2256], ["C", 0.3333, 0.0, 0.2256], ["C", 0.1667, 0.1667, 0.2256], ["C", 0.3333, 0.5, 0.2256], ["C", 0.5, 0.8333, 0.2256], ["C", 0.5, 0.3333, 0.2256], ["C", 0.6667, 0.6667, 0.2256], ["C", 0.8333, 0.0, 0.2256], ["C", 0.6667, 0.1667, 0.2256], ["C", 0.8333, 0.5, 0.2256], ["C", 0.0, 0.8333, 0.2256], ["C", 0.0, 0.3333, 0.2256], ["H", 0.1667, 0.6667, 0.2482], ["H", 0.3333, 0.0, 0.2482], ["H", 0.1667, 0.1667, 0.2482], ["H", 0.3333, 0.5, 0.2482], ["H", 0.5, 0.8333, 0.2482], ["H", 0.5, 0.3333, 0.2482], ["H", 0.6667, 0.6667, 0.2482], ["H", 0.8333, 0.0, 0.2482], ["H", 0.6667, 0.1667, 0.2482], ["H", 0.8333, 0.5, 0.2482], ["H", 0.0, 0.8333, 0.2482], ["H", 0.0, 0.3333, 0.2482], ["O", 0.9286, 0.9843, 0.7655], ["O", 0.2231, 0.4453, 0.8364], ["Sr", 0.0065, 0.5508, 0.7445], ["O", 0.6637, 0.3348, 0.9641], ["Ti", 0.167, 0.9162, 0.6876], ["O", 0.4789, 0.0674, 0.8393], ["Ti", 0.8494, 0.8421, 0.8856], ["O", 0.9922, 0.5881, 0.6659], ["O", 0.9438, 0.201, 0.8081], ["O", 0.1881, 0.002, 0.8265], ["O", 0.3853, 0.0691, 0.7819], ["Sr", 0.6349, 0.1492, 0.7631], ["O", 0.6705, 0.7329, 0.8981], ["O", 0.2438, 0.7476, 0.8537], ["Ti", 0.3275, 0.6241, 0.8571], ["Ti", 0.8262, 0.535, 0.8013], ["O", 0.8543, 0.6672, 0.6121], ["Ti", 0.0296, 0.3778, 0.8281], ["O", 0.5151, 0.5003, 0.6129], ["Sr", 0.8309, 0.3109, 0.6498], ["O", 0.3804, 0.3652, 0.6631], ["O", 0.4864, 0.6856, 0.8374], ["Sr", 0.5519, 0.4093, 0.7056], ["O", 0.9881, 0.7235, 0.7831], ["O", 0.2866, 0.6471, 0.7638], ["O", 0.3513, 0.1923, 0.6143], ["Sr", 0.4956, 0.9298, 0.6315], ["O", 0.5606, 0.2543, 0.6649], ["O", 0.1739, 0.3347, 0.967], ["Sr", 0.4676, 0.1181, 0.9277], ["O", 0.4922, 0.952, 0.8909], ["Sr", 0.748, 0.7245, 0.75], ["Ti", 0.9932, 0.176, 0.7712], ["Sr", 0.225, 0.7731, 0.8007], ["O", 0.4812, 0.5518, 0.7416], ["O", 0.9835, 0.4838, 0.9655], ["Sr", 0.607, 0.5422, 0.8487], ["O", 0.8042, 0.5565, 0.7212], ["Ti", 0.0049, 0.8336, 0.9518], ["O", 0.8285, 0.8116, 0.6991], ["Sr", 0.1711, 0.0067, 0.7516], ["O", 0.9679, 0.842, 0.9152], ["Sr", 0.7754, 0.7977, 0.6434], ["O", 0.4434, 0.3369, 0.9144], ["O", 0.8487, 0.675, 0.967], ["Sr", 0.5098, 0.803, 0.93], ["O", 0.0949, 0.7959, 0.7167], ["O", 0.9768, 0.9819, 0.6124], ["O", 0.8433, 0.199, 0.9666], ["Ti", 0.3141, 0.309, 0.942], ["Sr", 0.9086, 0.0862, 0.9323], ["Sr", 0.7295, 0.1288, 0.8669], ["O", 0.1644, 0.3399, 0.6136], ["O", 0.4709, 0.4777, 0.9645], ["Sr", 0.6654, 0.5517, 0.9312], ["O", 0.3366, 0.5987, 0.8936], ["O", 0.9174, 0.2358, 0.7442], ["O", 0.1634, 0.2619, 0.9172], ["Ti", 0.4144, 0.6811, 0.7342], ["O", 0.9578, 0.3532, 0.8622], ["O", 0.5001, 0.9898, 0.964], ["Sr", 0.3857, 0.4815, 0.7913], ["O", 0.2809, 0.0268, 0.8875], ["O", 0.1636, 0.8329, 0.965], ["O", 0.6534, 0.3353, 0.613], ["Ti", 0.8147, 0.3444, 0.9422], ["O", 0.3437, 0.9445, 0.6737], ["Sr", 0.9613, 0.5826, 0.8695], ["O", 0.5804, 0.8616, 0.7355], ["O", 0.0051, 0.5194, 0.613], ["O", 0.7154, 0.5639, 0.6673], ["Ti", 0.4952, 0.3508, 0.6367], ["Sr", 0.2211, 0.5134, 0.6512], ["Ti", 0.3578, 0.9435, 0.8678], ["O", 0.323, 0.168, 0.9644], ["O", 0.1847, 0.2562, 0.764], ["Sr", 0.1298, 0.1525, 0.6461], ["O", 0.6413, 0.8391, 0.6113], ["Sr", 0.1924, 0.3331, 0.7123], ["O", 0.897, 0.0252, 0.8765], ["Ti", 0.0107, 0.6823, 0.6326], ["O", 0.0105, 0.9942, 0.9671], ["O", 0.7043, 0.6191, 0.7997], ["Ti", 0.372, 0.1292, 0.8172], ["Ti", 0.8684, 0.6651, 0.6898], ["O", 0.8587, 0.4881, 0.9169], ["O", 0.3369, 0.6856, 0.6134], ["O", 0.7662, 0.4544, 0.8361], ["Sr", 0.8127, 0.0325, 0.7075], ["O", 0.776, 0.4018, 0.7748], ["O", 0.6507, 0.0548, 0.6749], ["Ti", 0.5172, 0.0996, 0.687], ["O", 0.692, 0.8424, 0.9633], ["O", 0.867, 0.7447, 0.8566], ["Sr", 0.9275, 0.8801, 0.8136], ["O", 0.303, 0.597, 0.7031], ["O", 0.0243, 0.8386, 0.6599], ["Sr", 0.158, 0.4954, 0.9316], ["O", 0.328, 0.659, 0.9642], ["O", 0.1705, 0.8252, 0.6125], ["O", 0.7979, 0.1529, 0.6127], ["O", 0.0191, 0.2616, 0.6763], ["O", 0.4034, 0.3078, 0.8263], ["O", 0.1909, 0.085, 0.701], ["Sr", 0.2102, 0.2026, 0.8714], ["O", 0.0252, 0.5285, 0.8123], ["O", 0.5288, 0.1712, 0.7215], ["O", 0.7532, 0.1994, 0.9164]]}, "structure_after_r2scan": {"lattice_angstrom": [[9.228, 5.328, 0.0], [-9.228, 5.328, 0.0], [0.0, 0.0, 47.429]], "sites_fractional": [["Si", 0.0001, 0.5005, 0.5779], ["Si", 0.1647, 0.8299, 0.5776], ["Si", 0.9949, 0.9972, 0.5792], ["Si", 0.166, 0.3361, 0.58], ["Si", 0.3326, 0.6689, 0.5794], ["Si", 0.3352, 0.1741, 0.579], ["Si", 0.5027, 0.5026, 0.5785], ["Si", 0.6684, 0.8356, 0.5779], ["Si", 0.5006, 0.0034, 0.5676], ["Si", 0.6646, 0.3361, 0.5784], ["Si", 0.8369, 0.6672, 0.5773], ["Si", 0.829, 0.1628, 0.5796], ["C", 0.167, 0.6662, 0.5643], ["C", 0.3313, 0.0024, 0.5656], ["C", 0.1657, 0.167, 0.5662], ["C", 0.3351, 0.5031, 0.5659], ["C", 0.4996, 0.8347, 0.564], ["C", 0.4995, 0.3351, 0.5643], ["C", 0.6691, 0.6684, 0.5651], ["C", 0.8324, 0.0009, 0.5644], ["C", 0.6671, 0.1709, 0.564], ["C", 0.8329, 0.4991, 0.5646], ["C", 0.0015, 0.8343, 0.5644], ["C", 0.9975, 0.3323, 0.5658], ["Si", 0.166, 0.6654, 0.5249], ["Si", 0.3317, 0.0005, 0.5239], ["Si", 0.1665, 0.1673, 0.5258], ["Si", 0.333, 0.5, 0.5257], ["Si", 0.4999, 0.8324, 0.5238], ["Si", 0.4996, 0.3342, 0.5249], ["Si", 0.6677, 0.667, 0.5251], ["Si", 0.834, 0.0004, 0.5251], ["Si", 0.6682, 0.1685, 0.5238], ["Si", 0.8331, 0.4999, 0.525], ["Si", 0.9997, 0.833, 0.5249], ["Si", 0.9998, 0.3327, 0.5257], ["C", 0.1667, 0.5, 0.5115], ["C", 0.3333, 0.8333, 0.5115], ["C", 0.1667, 1.0, 0.5115], ["C", 0.3333, 0.3333, 0.5115], ["C", 0.5, 0.6667, 0.5115], ["C", 0.5, 0.1667, 0.5115], ["C", 0.6667, 0.5, 0.5115], ["C", 0.8333, 0.8333, 0.5115], ["C", 0.6667, 1.0, 0.5115], ["C", 0.8333, 0.3333, 0.5115], ["C", 0.0, 0.6667, 0.5115], ["C", 0.0, 0.1667, 0.5115], ["Si", 0.1667, 0.5, 0.4716], ["Si", 0.3333, 0.8333, 0.4716], ["Si", 0.1667, 1.0, 0.4716], ["Si", 0.3333, 0.3333, 0.4716], ["Si", 0.5, 0.6667, 0.4716], ["Si", 0.5, 0.1667, 0.4716], ["Si", 0.6667, 0.5, 0.4716], ["Si", 0.8333, 0.8333, 0.4716], ["Si", 0.6667, 1.0, 0.4716], ["Si", 0.8333, 0.3333, 0.4716], ["Si", 0.0, 0.6667, 0.4716], ["Si", 0.0, 0.1667, 0.4716], ["C", 0.1667, 0.6667, 0.4583], ["C", 0.3333, 0.0, 0.4583], ["C", 0.1667, 0.1667, 0.4583], ["C", 0.3333, 0.5, 0.4583], ["C", 0.5, 0.8333, 0.4583], ["C", 0.5, 0.3333, 0.4583], ["C", 0.6667, 0.6667, 0.4583], ["C", 0.8333, 0.0, 0.4583], ["C", 0.6667, 0.1667, 0.4583], ["C", 0.8333, 0.5, 0.4583], ["C", 0.0, 0.8333, 0.4583], ["C", 0.0, 0.3333, 0.4583], ["Si", 0.1667, 0.6667, 0.4185], ["Si", 0.3333, 0.0, 0.4185], ["Si", 0.1667, 0.1667, 0.4185], ["Si", 0.3333, 0.5, 0.4185], ["Si", 0.5, 0.8333, 0.4185], ["Si", 0.5, 0.3333, 0.4185], ["Si", 0.6667, 0.6667, 0.4185], ["Si", 0.8333, 0.0, 0.4185], ["Si", 0.6667, 0.1667, 0.4185], ["Si", 0.8333, 0.5, 0.4185], ["Si", 0.0, 0.8333, 0.4185], ["Si", 0.0, 0.3333, 0.4185], ["C", 1.0, 0.5, 0.4054], ["C", 0.1667, 0.8333, 0.4054], ["C", 0.0, 0.0, 0.4054], ["C", 0.1667, 0.3333, 0.4054], ["C", 0.3333, 0.6667, 0.4054], ["C", 0.3333, 0.1667, 0.4054], ["C", 0.5, 0.5, 0.4054], ["C", 0.6667, 0.8333, 0.4054], ["C", 0.5, 1.0, 0.4054], ["C", 0.6667, 0.3333, 0.4054], ["C", 0.8333, 0.6667, 0.4054], ["C", 0.8333, 0.1667, 0.4054], ["Si", 1.0, 0.5, 0.3654], ["Si", 0.1667, 0.8333, 0.3654], ["Si", 0.0, 0.0, 0.3654], ["Si", 0.1667, 0.3333, 0.3654], ["Si", 0.3333, 0.6667, 0.3654], ["Si", 0.3333, 0.1667, 0.3654], ["Si", 0.5, 0.5, 0.3654], ["Si", 0.6667, 0.8333, 0.3654], ["Si", 0.5, 1.0, 0.3654], ["Si", 0.6667, 0.3333, 0.3654], ["Si", 0.8333, 0.6667, 0.3654], ["Si", 0.8333, 0.1667, 0.3654], ["C", 0.1667, 0.6667, 0.3521], ["C", 0.3333, 0.0, 0.3521], ["C", 0.1667, 0.1667, 0.3521], ["C", 0.3333, 0.5, 0.3521], ["C", 0.5, 0.8333, 0.3521], ["C", 0.5, 0.3333, 0.3521], ["C", 0.6667, 0.6667, 0.3521], ["C", 0.8333, 0.0, 0.3521], ["C", 0.6667, 0.1667, 0.3521], ["C", 0.8333, 0.5, 0.3521], ["C", 0.0, 0.8333, 0.3521], ["C", 0.0, 0.3333, 0.3521], ["H", 0.1667, 0.6667, 0.3296], ["H", 0.3333, 0.0, 0.3296], ["H", 0.1667, 0.1667, 0.3296], ["H", 0.3333, 0.5, 0.3296], ["H", 0.5, 0.8333, 0.3296], ["H", 0.5, 0.3333, 0.3296], ["H", 0.6667, 0.6667, 0.3296], ["H", 0.8333, 0.0, 0.3296], ["H", 0.6667, 0.1667, 0.3296], ["H", 0.8333, 0.5, 0.3296], ["H", 0.0, 0.8333, 0.3296], ["H", 0.0, 0.3333, 0.3296], ["Si", 0.997, 0.4956, 0.0002], ["Si", 0.1692, 0.8308, 0.0003], ["Si", 0.0006, 0.0003, 0.002], ["Si", 0.1666, 0.3336, 0.0014], ["Si", 0.3332, 0.6644, 0.9986], ["Si", 0.3298, 0.1628, 0.0001], ["Si", 0.492, 0.4948, 0.9992], ["Si", 0.6703, 0.8338, 0.9975], ["Si", 0.5006, 0.9944, 0.9983], ["Si", 0.6626, 0.3295, 0.0002], ["Si", 0.831, 0.6625, 0.0021], ["Si", 0.835, 0.1713, 0.0006], ["C", 0.1654, 0.664, 0.0125], ["C", 0.334, 0.9982, 0.0124], ["C", 0.1666, 0.1656, 0.0139], ["C", 0.3325, 0.4997, 0.0137], ["C", 0.5015, 0.8302, 0.0123], ["C", 0.4969, 0.3306, 0.0126], ["C", 0.6632, 0.663, 0.012], ["C", 0.8338, 0.0014, 0.0127], ["C", 0.6645, 0.1646, 0.0129], ["C", 0.8303, 0.4959, 0.0135], ["C", 0.0003, 0.8314, 0.0136], ["C", 0.0011, 0.3338, 0.0143], ["Si", 0.1667, 0.666, 0.0527], ["Si", 0.3337, 0.9996, 0.0527], ["Si", 0.1667, 0.1666, 0.0535], ["Si", 0.3336, 0.5006, 0.0531], ["Si", 0.5006, 0.8326, 0.0522], ["Si", 0.4994, 0.3328, 0.0528], ["Si", 0.6649, 0.6657, 0.0526], ["Si", 0.8328, 0.0003, 0.0528], ["Si", 0.6658, 0.1659, 0.0528], ["Si", 0.8326, 0.4987, 0.0533], ["Si", 0.0004, 0.833, 0.0534], ["Si", 0.0004, 0.3336, 0.0535], ["C", 0.1667, 0.5, 0.0662], ["C", 0.3333, 0.8333, 0.0662], ["C", 0.1667, 1.0, 0.0662], ["C", 0.3333, 0.3333, 0.0662], ["C", 0.5, 0.6667, 0.0662], ["C", 0.5, 0.1667, 0.0662], ["C", 0.6667, 0.5, 0.0662], ["C", 0.8333, 0.8333, 0.0662], ["C", 0.6667, 1.0, 0.0662], ["C", 0.8333, 0.3333, 0.0662], ["C", 0.0, 0.6667, 0.0662], ["C", 0.0, 0.1667, 0.0662], ["Si", 0.1667, 0.5, 0.1062], ["Si", 0.3333, 0.8333, 0.1062], ["Si", 0.1667, 1.0, 0.1062], ["Si", 0.3333, 0.3333, 0.1062], ["Si", 0.5, 0.6667, 0.1062], ["Si", 0.5, 0.1667, 0.1062], ["Si", 0.6667, 0.5, 0.1062], ["Si", 0.8333, 0.8333, 0.1062], ["Si", 0.6667, 1.0, 0.1062], ["Si", 0.8333, 0.3333, 0.1062], ["Si", 0.0, 0.6667, 0.1062], ["Si", 0.0, 0.1667, 0.1062], ["C", 0.1667, 0.6667, 0.1195], ["C", 0.3333, 0.0, 0.1195], ["C", 0.1667, 0.1667, 0.1195], ["C", 0.3333, 0.5, 0.1195], ["C", 0.5, 0.8333, 0.1195], ["C", 0.5, 0.3333, 0.1195], ["C", 0.6667, 0.6667, 0.1195], ["C", 0.8333, 0.0, 0.1195], ["C", 0.6667, 0.1667, 0.1195], ["C", 0.8333, 0.5, 0.1195], ["C", 0.0, 0.8333, 0.1195], ["C", 0.0, 0.3333, 0.1195], ["Si", 0.1667, 0.6667, 0.1593], ["Si", 0.3333, 0.0, 0.1593], ["Si", 0.1667, 0.1667, 0.1593], ["Si", 0.3333, 0.5, 0.1593], ["Si", 0.5, 0.8333, 0.1593], ["Si", 0.5, 0.3333, 0.1593], ["Si", 0.6667, 0.6667, 0.1593], ["Si", 0.8333, 0.0, 0.1593], ["Si", 0.6667, 0.1667, 0.1593], ["Si", 0.8333, 0.5, 0.1593], ["Si", 0.0, 0.8333, 0.1593], ["Si", 0.0, 0.3333, 0.1593], ["C", 1.0, 0.5, 0.1724], ["C", 0.1667, 0.8333, 0.1724], ["C", 0.0, 0.0, 0.1724], ["C", 0.1667, 0.3333, 0.1724], ["C", 0.3333, 0.6667, 0.1724], ["C", 0.3333, 0.1667, 0.1724], ["C", 0.5, 0.5, 0.1724], ["C", 0.6667, 0.8333, 0.1724], ["C", 0.5, 1.0, 0.1724], ["C", 0.6667, 0.3333, 0.1724], ["C", 0.8333, 0.6667, 0.1724], ["C", 0.8333, 0.1667, 0.1724], ["Si", 1.0, 0.5, 0.2123], ["Si", 0.1667, 0.8333, 0.2123], ["Si", 0.0, 0.0, 0.2123], ["Si", 0.1667, 0.3333, 0.2123], ["Si", 0.3333, 0.6667, 0.2123], ["Si", 0.3333, 0.1667, 0.2123], ["Si", 0.5, 0.5, 0.2123], ["Si", 0.6667, 0.8333, 0.2123], ["Si", 0.5, 1.0, 0.2123], ["Si", 0.6667, 0.3333, 0.2123], ["Si", 0.8333, 0.6667, 0.2123], ["Si", 0.8333, 0.1667, 0.2123], ["C", 0.1667, 0.6667, 0.2256], ["C", 0.3333, 0.0, 0.2256], ["C", 0.1667, 0.1667, 0.2256], ["C", 0.3333, 0.5, 0.2256], ["C", 0.5, 0.8333, 0.2256], ["C", 0.5, 0.3333, 0.2256], ["C", 0.6667, 0.6667, 0.2256], ["C", 0.8333, 0.0, 0.2256], ["C", 0.6667, 0.1667, 0.2256], ["C", 0.8333, 0.5, 0.2256], ["C", 0.0, 0.8333, 0.2256], ["C", 0.0, 0.3333, 0.2256], ["H", 0.1667, 0.6667, 0.2482], ["H", 0.3333, 0.0, 0.2482], ["H", 0.1667, 0.1667, 0.2482], ["H", 0.3333, 0.5, 0.2482], ["H", 0.5, 0.8333, 0.2482], ["H", 0.5, 0.3333, 0.2482], ["H", 0.6667, 0.6667, 0.2482], ["H", 0.8333, 0.0, 0.2482], ["H", 0.6667, 0.1667, 0.2482], ["H", 0.8333, 0.5, 0.2482], ["H", 0.0, 0.8333, 0.2482], ["H", 0.0, 0.3333, 0.2482], ["O", 0.9663, 0.9797, 0.7631], ["O", 0.2103, 0.4001, 0.8485], ["Sr", 0.9937, 0.4993, 0.75], ["O", 0.6611, 0.3315, 0.9644], ["Ti", 0.1848, 0.9209, 0.6842], ["O", 0.4785, 0.0523, 0.8413], ["Ti", 0.8312, 0.8254, 0.8857], ["O", 0.022, 0.5984, 0.6657], ["O", 0.9772, 0.1578, 0.8097], ["O", 0.2028, 0.9847, 0.8273], ["O", 0.3974, 0.0534, 0.7819], ["Sr", 0.6338, 0.1223, 0.7606], ["O", 0.6534, 0.6936, 0.8958], ["O", 0.2187, 0.7205, 0.8549], ["Ti", 0.3044, 0.598, 0.8593], ["Ti", 0.784, 0.5183, 0.7983], ["O", 0.8544, 0.665, 0.612], ["Ti", 0.0385, 0.3372, 0.8281], ["O", 0.5164, 0.4954, 0.6129], ["Sr", 0.8359, 0.3161, 0.6487], ["O", 0.3967, 0.3663, 0.6637], ["O", 0.4473, 0.6628, 0.8346], ["Sr", 0.5827, 0.4135, 0.7052], ["O", 0.9719, 0.6754, 0.7912], ["O", 0.3045, 0.6519, 0.76], ["O", 0.3511, 0.1874, 0.6142], ["Sr", 0.5208, 0.9354, 0.6306], ["O", 0.5749, 0.2572, 0.6647], ["O", 0.1722, 0.3315, 0.9671], ["Sr", 0.4559, 0.102, 0.9283], ["O", 0.4721, 0.9299, 0.8916], ["Sr", 0.7516, 0.7359, 0.7475], ["Ti", 0.0129, 0.1651, 0.7702], ["Sr", 0.2327, 0.7468, 0.8002], ["O", 0.4882, 0.5497, 0.7376], ["O", 0.9794, 0.4801, 0.9658], ["Sr", 0.5919, 0.5453, 0.8469], ["O", 0.8304, 0.5656, 0.7236], ["Ti", 0.9992, 0.8282, 0.9519], ["O", 0.8419, 0.8139, 0.6991], ["Sr", 0.2215, 0.0354, 0.7462], ["O", 0.9533, 0.8309, 0.9155], ["Sr", 0.779, 0.7893, 0.6445], ["O", 0.4359, 0.3219, 0.9141], ["O", 0.8443, 0.6696, 0.967], ["Sr", 0.5094, 0.7959, 0.9307], ["O", 0.1158, 0.8122, 0.7148], ["O", 0.9773, 0.9814, 0.6127], ["O", 0.8431, 0.1958, 0.9666], ["Ti", 0.3114, 0.3057, 0.9429], ["Sr", 0.9059, 0.0809, 0.9323], ["Sr", 0.7111, 0.1173, 0.8688], ["O", 0.1656, 0.342, 0.6137], ["O", 0.4691, 0.474, 0.9643], ["Sr", 0.6629, 0.535, 0.9314], ["O", 0.3381, 0.5978, 0.8956], ["O", 0.9072, 0.2156, 0.7483], ["O", 0.1604, 0.2556, 0.9175], ["Ti", 0.4309, 0.6874, 0.7306], ["O", 0.924, 0.3373, 0.8551], ["O", 0.499, 0.9853, 0.9645], ["Sr", 0.3846, 0.4829, 0.7867], ["O", 0.2658, 0.0024, 0.8888], ["O", 0.1606, 0.831, 0.9648], ["O", 0.6551, 0.3317, 0.6126], ["Ti", 0.8094, 0.3343, 0.943], ["O", 0.3602, 0.944, 0.6707], ["Sr", 0.9424, 0.5665, 0.8678], ["O", 0.6017, 0.8637, 0.7349], ["O", 0.0042, 0.5169, 0.6128], ["O", 0.7519, 0.5674, 0.6685], ["Ti", 0.4982, 0.3441, 0.6356], ["Sr", 0.2168, 0.5235, 0.6501], ["Ti", 0.3406, 0.9219, 0.8677], ["O", 0.3204, 0.1647, 0.9649], ["O", 0.2007, 0.2605, 0.7591], ["Sr", 0.1342, 0.1548, 0.6451], ["O", 0.6486, 0.8314, 0.6114], ["Sr", 0.2379, 0.3497, 0.7071], ["O", 0.8525, 0.0015, 0.8813], ["Ti", 0.0134, 0.6817, 0.6327], ["O", 0.0074, 0.9903, 0.9668], ["O", 0.6674, 0.6019, 0.7949], ["Ti", 0.3824, 0.1169, 0.8167], ["Ti", 0.8985, 0.6767, 0.6921], ["O", 0.8606, 0.4765, 0.9163], ["O", 0.3429, 0.692, 0.613], ["O", 0.7535, 0.4597, 0.8342], ["Sr", 0.8436, 0.0486, 0.7053], ["O", 0.7558, 0.375, 0.7746], ["O", 0.6676, 0.062, 0.6758], ["Ti", 0.5262, 0.0987, 0.6858], ["O", 0.6914, 0.8401, 0.9636], ["O", 0.8588, 0.7486, 0.8545], ["Sr", 0.9577, 0.8849, 0.8126], ["O", 0.3308, 0.6121, 0.6984], ["O", 0.0316, 0.8407, 0.6592], ["Sr", 0.1547, 0.494, 0.9329], ["O", 0.3266, 0.6563, 0.9646], ["O", 0.1677, 0.8234, 0.6122], ["O", 0.7949, 0.1488, 0.6126], ["O", 0.0324, 0.2667, 0.6775], ["O", 0.4068, 0.2953, 0.824], ["O", 0.2131, 0.0931, 0.6964], ["Sr", 0.242, 0.2083, 0.8742], ["O", 0.0893, 0.4753, 0.8026], ["O", 0.5191, 0.1582, 0.7211], ["O", 0.7347, 0.1859, 0.9175]]}, "definitions": "The barrier for holes is the channel's valence edge less the insulator's, and that for electrons is the insulator's conduction edge less the channel's. By our own rule, the glass's valence edge passes over one filled level for every 20 anions, which in oxides usually puts it 0.2 to 0.7 eV under the highest, and with nitrogen can put it further. Its conduction edge passes over up to as many empty levels that are spread over fewer than ten atoms.", "run_times": ["r²SCAN and HSE06 on the channel's crystal (8 atoms): 8 s on 16 vCPUs (Intel Xeon).", "melt, quench and vibrations of the glass with PET-MAD, 6 runs (103 atoms): 1,849 to 2,406 s each on 4 vCPUs (AMD EPYC).", "r²SCAN relaxation of the glass in the DFT code, 6 runs (103 atoms): 170 to 1,278 s each on 16 vCPUs (AMD EPYC, Intel Xeon).", "levels of the glass in the DFT code, once with HSE06 and twice with dielectric-dependent PBE0, 6 runs (103 atoms): 339 to 687 s each on 16 vCPUs (AMD EPYC, Intel Xeon).", "melt and quench of the insulator on the channel with PET-MAD, 10 runs (276 atoms): 1,218 to 10,679 s each on 16 vCPUs (AMD EPYC).", "r²SCAN relaxation of the stack in the DFT code, 10 runs (372 atoms): 248 to 856 s each on 16 vCPUs (AMD EPYC, Intel Xeon)."]}